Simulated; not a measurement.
{"formula": "NbMn2", "space_group": "Fd-3m", "property": "magnetic moments under pressure", "method": {"name": "r²SCAN, from cells of slightly less and more volume with the shape and atoms relaxed, at 0 K", "program": "dft", "known_error": "In our tests of r²SCAN on three strongly magnetic metals, the net moment's fall with pressure was within 12% of the measured one in two of them, but three times too small in YFe₂, and in 29 crystals whose d ln m/d ln V was 1 or more, another meta-GGA found no magnetic order in half, and typically differed by a factor of two in the rest."}, "notes": ["r²SCAN can give V, Cr or Mn moments that are too large, or that the real metal lacks, and may then make it far too soft. In one test, on ten metals in which a third or more of the atoms were of those elements and had at least 1 μB, three bulk moduli were 24 to 43% below the measured ones, and the rest within 18%.", "The remaining notes are on the crystal's structure and ground state.", "r²SCAN can give a metal moments that are too large, or that the real one lacks, and can choose the wrong order."], "caution": "The crystal's structure or ground state is in some doubt; see the notes after the results.", "values": {"log_moment_slope_with_log_volume": 1.67, "hydrostatic_bulk_modulus_GPa": 103}, "structure": {"origin_choice": 2, "cell": {"a": 7.064}, "sites": [["Nb", "8a", 0.125, 0.125, 0.125], ["Mn", "16d", 0.5, 0.5, 0.5]], "relaxed_in": "r²SCAN", "starting_structure": "a calculated one from the Open Quantum Materials Database"}, "ground_state": {"method": "r²SCAN", "program": "dft", "energy_above_hull_meV_per_atom": 55, "magnetic_order": "antiferromagnetic"}, "notes_on_the_results": {"notes": ["With 2% less and more volume (steps of 0.02 in ln V), and the shape and atoms relaxed, in the same magnetic order, the pressure changes by +2.10 and −2.03 GPa, which is a bulk modulus of 103 GPa.", "The integral of the spin density's size, which is 2.23 μB per atom, changes by −3.51% when squeezed and by +3.16% when stretched, so d ln m/d ln V is 1.67.", "The remaining notes are on the crystal's structure and ground state.", "The crystal lies 55 meV per atom above another structure of this formula, one from the Materials Project in space group P6_3/mmc.", "In its magnetic order, a distortion shifts atoms by up to 0.05 Å, which is averaged out in the structure that is given."]}, "run_times": {"this_property": ["r²SCAN relaxation in a fixed cell, 5 runs (12 atoms, 490 k-points, spin-polarised): from 21 s (1 step) to 1.9 min (3 steps) on 16 vCPUs, summing to 3.8 min."]}}